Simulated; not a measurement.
{"formula": "Ca2Cu4AuAs3", "space_group": "P-4m2", "property": "Bader charges", "method": {"name": "r²SCAN, with Bader's analysis of the density", "program": "our DFT code", "known_error": "In our tests on over 100 crystals, our DFT code's and VASP's mean charges of an element differed by 0.01 e in the median, and by about 0.3 e at most, in perchlorates, where our DFT code's match a calculation with all the electrons."}, "notes": ["Sites are numbered by element in the order of the structure's list, and are given only where an element's atoms differ by 0.05 e or more.", "A Bader charge is not an oxidation state: in a salt it's usually smaller, and in an alloy it also counts how the atoms share the space.", "Our own script averages the atoms' charges, and gives any maximum of the density on a bond between two like atoms of a non-metal or metalloid to those atoms.", "Electrons between the atoms, as in an electride, count as an atom's unless the density has a maximum there.", "The values leave out spin–orbit coupling."], "structure": {"cell": {"a": 4.134, "c": 10.348}, "sites": [["Ca", "2g", 0, 0.5, 0.2434], ["Cu", "1a", 0, 0, 0], ["Cu", "1b", 0.5, 0.5, 0], ["Cu", "2g", 0, 0.5, 0.6417], ["Au", "1c", 0.5, 0.5, 0.5], ["As", "1d", 0, 0, 0.5], ["As", "2g", 0, 0.5, 0.8661]], "relaxed_in": "r²SCAN", "starting_structure": "a calculated one from the Alexandria database"}, "values": {"mean_charges_e": {"Ca": 1.45, "Cu": 0.06, "Au": -0.65, "As": -0.82}, "charges_of_unlike_sites_e": {"Cu1": 0.11, "Cu2": 0.12, "Cu3": 0.0, "As1": -0.5, "As2": -0.99}, "mean_basin_volumes_Å3": {"Ca": 13.7, "Cu": 14.4, "Au": 22.8, "As": 23.0}}, "ground_state": {"method": "r²SCAN", "program": "our DFT code", "energy_above_hull_meV_per_atom": 48, "magnetic_order": "none"}, "run_times": {"this_property": ["Our DFT code, r²SCAN single point with Bader charges (10 atoms, 486 k-points): 74 s on 4 vCPUs (Intel Xeon)."]}}